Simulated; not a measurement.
{"material": "amorphous As₂₂Se₇₈", "family": "selector and phase-change alloys", "design": {"base": "Se", "second": "As", "second_percent": 22, "third": null, "third_percent": 0, "fourth": null, "fourth_percent": 0}, "nominal_atomic_percent": {"As": 22.0, "Se": 78.0}, "method": "One cell of this glass, which learned potentials quenched from the melt and DFT then relaxed. One cell's values scatter about the glass's. The melts were cooled under a load, which was chosen to bring six trial glasses near their measured densities. So fast a quench leaves more disorder than a real glass has, and the composition may really crystallise or unmix. VASP then calculated the cells in r²SCAN+rVV10 at one k-point, without spin. A cell counts as relaxed if no force is over 0.15 eV/Å. A learned potential proposes how the ions follow a strain or a field, and directions in which it slides are pinned. That can leave one cell's modulus a fifth too high. The moduli are Voigt's averages, an upper bound. Neighbours are counted within 0.4 Å of the sum of their covalent radii but not across four-membered rings, and their means are over the atoms. The mean bond length averages each kind of bond's median. The formation energy is from the elements' crystals and molecules, whose runs had their own cutoff and k-meshes, with no correction. The electrons' responses are plain r²SCAN's. The spectrum is of independent electrons on a finer mesh, with the empty bands raised by HSE06's shift. Tauc's line is fitted where α is 100,000 to 400,000 per cm. The index is at 1550 nm, from that spectrum alone. The index leaves out the defects' absorption, below the Tauc gap or under 0.25 eV in r²SCAN. A nearly gapless cell's index can be a fifth from the others'.", "check_against_measurements": {"summary": "Against measurements on chalcogenide films and glasses, this method's mean error, and its root-mean-square error in a change, were: density 3% low and 4% (32 cases, and 1 with no value); Young's modulus 14% low and 20% (32 cases); index 7% high and 11% (18 cases); dielectric constant κ 4% high and 24% (8 cases, and 2 with no value); Tauc gap 22% low and 29% (27 cases). Over amorphous materials of all sorts, they were 1% high and 2% for 50 bond lengths, and 1% high and 13% for 53 coordination numbers. Between like materials the Tauc gap did no better than predicting no change. There were too few cases to judge dielectric constant κ. No formation energy or thermal conductivity was compared.", "properties": {"density": {"bar": "met", "least_change_taken_as_resolved": "10%"}, "Young's modulus": {"bar": "missed, with an error in a change of 20%, against a bar of 13% and 44% for predicting no change", "least_change_taken_as_resolved": "22%"}, "refractive index": {"bar": "missed, with an error in a change of 11%, against a bar of 3.5% and 22% for predicting no change", "least_change_taken_as_resolved": "13%"}, "mean bond length": {"bar": "missed, with an error in a change of 2.7% among films, against a bar of 2% and 22% for predicting no change", "least_change_taken_as_resolved": "4%"}, "mean coordination number": {"bar": "missed, with an error in a change of 13% (15% among films), against a bar of 10% and 69% for predicting no change", "least_change_taken_as_resolved": "17%"}}, "failed": {"Tauc gap, between like materials": "an error in a change of 29%, against a bar of 9% and 24% for predicting no change"}}, "atoms_in_the_cell": {"As": 22, "Se": 78}, "density_g_per_cm3": 4.411, "youngs_modulus_gpa": 11.186, "mean_coordination": 2.22, "mean_bond_length_angstrom": 2.398, "formation_energy_ev_per_atom": 0.015, "static_dielectric_constant": 10.949, "refractive_index": 2.817, "tauc_gap_ev": 1.39, "bulk_modulus_gpa": 11.832, "shear_modulus_gpa": 4.166, "electronic_dielectric_constant": 7.693, "hse06_gap_between_levels_at_gamma_ev": 1.557, "failures": [], "structure_from_the_learned_potential": {"cubic_cell_side_angstrom": 14.369, "positions_angstrom": {"As": [[7.625, 11.102, 6.744], [3.209, 13.751, 10.557], [6.836, 5.139, 10.336], [8.55, 7.141, 2.393], [10.714, 1.982, 12.607], [3.488, 3.517, 13.849], [1.06, 10.362, 3.157], [3.991, 3.391, 8.116], [3.049, 11.363, 6.845], [6.836, 1.681, 4.612], [14.093, 7.495, 13.537], [6.739, 7.619, 8.106], [14.265, 13.62, 7.204], [13.276, 12.761, 1.968], [13.165, 5.592, 1.879], [13.691, 8.35, 10.317], [1.954, 10.9, 12.155], [10.297, 1.447, 5.859], [6.96, 2.388, 13.854], [7.199, 5.311, 5.32], [13.892, 13.847, 10.483], [7.777, 10.539, 13.551]], "Se": [[3.456, 1.139, 7.438], [10.498, 12.853, 11.352], [0.013, 10.321, 5.362], [3.942, 8.371, 2.522], [13.414, 9.536, 12.415], [11.414, 8.45, 3.829], [2.893, 13.793, 2.486], [12.056, 4.887, 6.113], [1.58, 4.906, 6.715], [5.684, 6.584, 14.092], [2.461, 4.023, 2.914], [9.691, 6.981, 4.488], [11.637, 2.142, 2.161], [4.552, 10.226, 8.357], [9.036, 10.459, 3.68], [12.196, 1.106, 4.289], [9.877, 11.36, 1.618], [12.349, 6.565, 7.743], [8.412, 4.327, 14.013], [7.901, 7.548, 12.194], [5.237, 2.98, 1.039], [6.628, 13.614, 0.618], [8.305, 5.785, 8.536], [2.085, 11.052, 0.212], [9.566, 4.052, 11.977], [4.531, 1.109, 11.692], [1.764, 9.352, 6.561], [1.606, 8.026, 2.778], [10.986, 13.167, 2.692], [2.604, 8.567, 12.007], [6.827, 5.577, 2.938], [4.153, 11.868, 11.752], [13.282, 10.348, 2.027], [12.022, 7.02, 0.327], [10.099, 10.133, 12.737], [9.447, 11.216, 8.345], [5.502, 3.575, 5.327], [11.133, 3.079, 7.425], [5.086, 6.563, 9.551], [12.004, 13.362, 6.674], [4.496, 8.579, 0.256], [8.933, 2.839, 4.351], [10.659, 13.273, 13.633], [0.454, 2.961, 5.951], [13.719, 6.247, 11.484], [11.171, 4.393, 2.551], [3.539, 12.943, 0.389], [7.307, 0.52, 6.7], [1.174, 5.08, 8.994], [9.82, 8.447, 11.091], [10.585, 8.114, 7.78], [4.66, 13.23, 3.964], [11.247, 10.454, 7.083], [7.997, 13.046, 5.349], [7.424, 12.841, 12.891], [8.142, 0.987, 1.068], [14.219, 3.497, 13.485], [6.12, 11.977, 8.402], [4.327, 11.069, 4.793], [5.747, 7.14, 5.967], [14.22, 1.12, 8.797], [0.312, 12.041, 9.083], [13.046, 13.175, 13.975], [4.418, 5.348, 12.526], [7.277, 9.217, 2.843], [1.404, 14.187, 12.04], [6.482, 1.087, 10.426], [13.297, 7.014, 3.87], [2.653, 3.503, 10.129], [6.315, 2.947, 8.938], [10.311, 0.827, 10.55], [6.557, 9.449, 11.768], [0.527, 2.62, 2.644], [0.877, 1.8, 0.506], [2.358, 1.628, 5.42], [12.974, 2.413, 11.822], [1.686, 8.702, 9.853], [2.377, 5.153, 0.894]]}}, "structure_relaxed_by_dft": {"cubic_cell_side_angstrom": 14.325, "positions_angstrom": {"As": [[7.859, 11.324, 7.031], [3.136, 13.651, 10.534], [6.766, 5.153, 10.118], [8.622, 7.173, 2.528], [10.458, 2.023, 12.313], [3.512, 3.613, 13.69], [1.116, 10.124, 3.312], [4.067, 3.347, 8.091], [3.051, 11.093, 6.909], [6.685, 1.684, 4.449], [13.954, 7.532, 13.622], [6.592, 7.501, 7.82], [0.209, 13.596, 7.31], [13.396, 12.574, 2.29], [13.051, 5.517, 1.695], [13.668, 8.406, 10.365], [1.823, 10.82, 12.235], [10.011, 1.468, 5.813], [6.871, 2.513, 13.652], [6.954, 5.304, 5.083], [13.695, 13.815, 10.565], [7.664, 10.333, 13.464]], "Se": [[3.358, 1.118, 7.4], [10.537, 12.149, 11.948], [0.146, 9.832, 5.542], [4.043, 8.366, 2.491], [13.364, 9.594, 12.475], [11.468, 8.115, 4.088], [2.96, 13.79, 2.551], [11.81, 4.617, 6.353], [1.641, 4.929, 6.898], [5.758, 6.745, 13.884], [2.434, 4.138, 2.776], [9.554, 6.86, 4.711], [11.574, 2.019, 2.236], [4.705, 10.191, 8.429], [9.118, 10.478, 3.831], [12.129, 1.823, 4.51], [9.861, 11.606, 1.788], [12.279, 6.246, 7.925], [8.303, 4.462, 13.789], [8.25, 7.654, 11.262], [5.211, 3.038, 0.972], [6.612, 13.575, 0.654], [7.976, 5.486, 8.046], [1.769, 11.237, 0.357], [9.369, 4.19, 11.709], [4.529, 0.979, 11.701], [2.011, 8.941, 6.618], [1.757, 7.848, 2.836], [11.144, 13.14, 2.978], [2.574, 8.506, 12.178], [6.786, 5.635, 2.686], [4.021, 11.749, 11.747], [13.242, 10.166, 2.288], [11.85, 7.182, 0.466], [10.068, 10.11, 13.008], [9.508, 12.241, 8.546], [5.277, 3.562, 5.104], [10.691, 2.883, 7.635], [4.958, 6.558, 9.357], [12.373, 13.052, 6.209], [4.538, 8.676, 0.231], [8.775, 2.894, 4.276], [10.968, 13.488, 13.834], [0.499, 3.047, 5.958], [13.581, 6.307, 11.556], [11.002, 4.246, 1.832], [3.514, 12.882, 0.434], [7.119, 0.536, 6.54], [1.186, 4.872, 9.158], [10.242, 8.477, 10.152], [10.588, 7.957, 7.909], [4.672, 13.09, 4.012], [11.363, 11.329, 7.408], [7.88, 12.951, 5.243], [7.197, 12.612, 12.894], [8.124, 1.035, 0.818], [14.299, 3.481, 13.152], [6.038, 12.119, 8.409], [4.288, 10.928, 4.827], [5.468, 7.114, 5.727], [13.961, 1.086, 8.808], [0.356, 12.042, 9.122], [13.247, 12.939, 14.223], [4.473, 5.462, 12.376], [7.354, 9.249, 2.997], [1.325, 14.135, 12.011], [6.431, 0.863, 10.381], [13.224, 6.548, 3.927], [2.809, 3.359, 10.183], [6.345, 2.796, 8.954], [10.194, 0.855, 10.364], [6.854, 9.532, 11.288], [0.487, 2.721, 2.489], [0.883, 1.856, 0.376], [2.374, 1.702, 5.355], [12.84, 2.353, 11.679], [1.752, 8.652, 9.976], [2.417, 5.273, 0.755]]}}, "run_times": ["melt and quench on a learned NEP in LAMMPS, and an anneal on PET-MAD-S 1.6, 6 runs (100 atoms): 903 to 1,246 s each on 4 vCPUs (AMD EPYC).", "r²SCAN+rVV10 relaxation in VASP, 6 runs (100 atoms): 630 to 1,964 s each on 16 vCPUs (AMD EPYC, Intel Xeon).", "r²SCAN response to a field in VASP, 4 runs (100 atoms): 1,509 to 1,774 s each on 16 vCPUs (AMD EPYC).", "r²SCAN+rVV10 force constants in VASP, 4 runs (100 atoms): 351 to 627 s each on 16 vCPUs (AMD EPYC, Intel Xeon).", "r²SCAN+rVV10 elastic constants in VASP, 6 runs (100 atoms): 636 to 1,133 s each on 16 vCPUs (AMD EPYC).", "HSE06 levels in VASP, 4 runs (100 atoms): 142 to 315 s each on 16 vCPUs (AMD EPYC, Intel Xeon).", "r²SCAN optical spectrum in VASP, 4 runs (100 atoms): 361 to 543 s each on 16 vCPUs (AMD EPYC, Intel Xeon)."]}